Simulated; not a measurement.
{"formula": "Sr5Au2Bi", "space_group": "I4/mcm", "property": "electric field gradients and quadrupole couplings", "method": {"name": "r²SCAN", "program": "dft", "known_error": "These runs use the DFT code's usual PAW data, as the ground state did."}, "notes": ["Spin–orbit coupling is left out, which can move the gradients at and beside Au and Bi. In our tests it moved some heavy elements' by next to nothing, and Bi's in Bi₂Se₃ by over half.", "The gradients are those of the magnetic state, whose order, uneven filling of the orbitals or slight distortion can give a site a gradient or an asymmetry that the structure's symmetry forbids. Where it makes a site's atoms differ, the largest is given. An NQR line leaves out the hyperfine field of that order, which would split it."], "caution": "Some of these results are doubtful; see the notes after them.", "structure": {"cell": {"a": 8.489, "c": 15.583}, "sites": [["Sr", "4c", 0, 0, 0], ["Sr", "16l", 0.1688, 0.6688, 0.1376], ["Au", "8h", 0.3763, 0.8763, 0], ["Bi", "4a", 0, 0, 0.25]], "relaxed_in": "r²SCAN", "starting_structure": "a calculated one, made by putting other elements into a structure from the Materials Project or the Crystallography Open Database and relaxing it with the learned potential PET-OMat"}, "values": {"sites": {"Sr1": {"Vzz_1e21_V_per_m2": 3.83, "asymmetry": 0.0, "isotope": "87Sr", "quadrupole_coupling_size_MHz": 28.2, "highest_NQR_line_MHz": 4.71}, "Sr2": {"Vzz_1e21_V_per_m2": 1.67, "asymmetry": 0.92, "isotope": "87Sr", "quadrupole_coupling_size_MHz": 12.3, "highest_NQR_line_MHz": 1.9}, "Au": {"Vzz_1e21_V_per_m2": -11.1, "asymmetry": 0.19, "isotope": "197Au", "quadrupole_coupling_size_MHz": 146, "highest_NQR_line_MHz": 73.6}, "Bi": {"Vzz_1e21_V_per_m2": 4.44, "asymmetry": 0.0, "Vzz_axis": "along c (towards a neighbouring Sr)", "isotope": "209Bi", "quadrupole_coupling_size_MHz": 45.3, "highest_NQR_line_MHz": 7.56}}}, "ground_state": {"method": "r²SCAN", "program": "dft", "energy_above_hull_meV_per_atom": 23, "magnetic_order": "ferromagnetic"}, "notes_on_the_results": {"notes": ["The gradients are for atoms at rest. Vzz is the tensor's principal value of largest size. A coupling is the size of eQVzz/h, for the isotope's tabulated quadrupole moment Q (Stone, IAEA, INDC(NDS)-0833, 2021, and for Bi arXiv:2503.19488). A site's number counts its element's sites in the structure's order.", "By Löwdin's projections in the DFT code, Bi's p orbital along the axis of Vzz holds 1.31 electrons, and the two across it 1.34 each on average. These counts move charge from anions to cations, so they compare only between sites with like neighbours, and to about 0.03 electron. In our tests an imbalance of under 0.2 electron followed the gradient poorly.", "The gradient at Au is less sure than the known error says. Those of linear gold(I) were 11 to 38% too small, and those of square-planar gold(III) up to 1.9 mm/s off, most of all where the measured one is near zero.", "At Sr1, Sr2 and Au, a coarser mesh of k-points may change the gradient by up to a quarter, or by 0.04 × 10²¹ V/m² where it is small.", "Where the asymmetry is near 1, Vzz's sign and axis say little.", "The remaining notes are on the crystal's structure and ground state.", "DFT often gives a metal weak moments that the real one lacks, so this one's may not be real."]}, "run_times": {"this_property": ["r²SCAN single point with electric field gradients (16 atoms, 392 k-points, spin-polarised): 3.6 min on 16 vCPUs (Intel Xeon).", "r²SCAN single point with electric field gradients on a coarser k-mesh as a check (16 atoms, 200 k-points, spin-polarised): 2.2 min on 4 vCPUs (Intel Xeon).", "r²SCAN single point (16 atoms, 200 k-points, spin-polarised): 1.9 min on 16 vCPUs (Intel Xeon).", "Together these used 96 vCPU-minutes."]}}